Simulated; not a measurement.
{"material": "NiAs₂ on 4H-SiC(000-1)", "family": "contacts to silicon carbide", "design": {"semiconductor": "4H-SiC", "face": "(000-1)", "contact": "NiAs2"}, "name": "NiAs₂ on 4H-SiC(000-1)", "semiconductor": "4H-SiC", "semiconductor_face": "(000-1)", "contact": "NiAs2", "contact_structure": "relaxed from COD 9012572", "contact_space_group": "Pnnm", "spin": "none, so any magnetic order is left out", "terminating_element": null, "segregated_element": null, "method": "Periodic cells of alternating semiconductor and contact, each with two interfaces and its own orientation of the contact, which takes the strain. The learned potential PET-MAD chose each cell's endings and arrangement. Our DFT code then relaxed all but the semiconductor's middle in r²SCAN (PAW, 480 eV). A barrier joins r²SCAN's Fermi level to the bulk's HSE06 band edges through the electrostatic potential in that middle, with spin–orbit coupling in the valence edge. It is the named face's, and the interface energy is the mean of that face's and the opposite one's. The interface energy is against the bulk semiconductor and the strained contact, whose strain energy is the learned potential's, at the chemical potentials given, which are in the middle of any range that is left free, and against the pure element for any added atoms. That with no reservoir has each cell at the potentials that favour it least, of those that the two crystals allow. A relaxation has settled once its forces are under 0.12 eV/Å and the next step promises under 0.03 eV, or once they are under 0.35 eV/Å and two steps have gained under 0.03 eV.", "check_against_measurements": {"summary": "This method failed its comparison with measurements on such contacts. Against 8 published barriers of cleanly laid or reacted contacts on bare 6H-SiC, it was 0.39 eV off (root mean square), and 0.18 eV too high on average. Seven more, on oxygen-covered 3C-SiC, were 0.71 eV too low. Over all 15, the difference between two contacts was 0.51 eV off, which is worse than the 0.41 eV of predicting none, and had the right sign in only 12 of 23 pairs that differ by 0.2 eV or more. Most compounds, and interface energies, are unchecked. The calculated gaps are 0.11 to 0.14 eV under the measured ones in Hara's thesis (Kyoto University). So these values are this method's, and aren't known to be a real contact's.", "properties": {}}, "notes": ["on this polar face the barrier is rough, as the potential's slope in the semiconductor's middle is followed in a straight line to the face", "arsenic's chemical potential is against its layers as r²SCAN relaxed them, which lie much further apart than in grey arsenic", "every interface is clean and at 0 K; the search lets the outer 3 to 4 Å of each crystal mix, which for a reactive metal can take up most or all of the contact, as that may be only 11 Å thick", "the search is short and can miss the lowest arrangement, and the barriers have no image lowering or band bending", "the k-mesh is shifted to leave out the zone's centre, so states at a band's very edge aren't sampled; a negative barrier means that the Fermi level lies in the band, and its size is rough", "VASP supplied the band edges' small steps from the k-mesh to the true extrema, and the spin–orbit shift", "the search could add or remove outer atoms, so the element that meets the contact needn't be the one that usually ends this face"], "electron_barrier_eV": 1.32, "hole_barrier_eV": 1.81, "hse06_band_gap_eV": 3.14, "interface_energy_J_per_m2": 1.84, "interface_energy_with_no_reservoir_J_per_m2": 2.27, "values_are": "means over the cells", "cells_without_a_result": 0, "barrier_standard_error_eV": 0.19, "barrier_standard_error_is": "from the 0.27 eV by which such a contact's cells usually scatter", "chemical_potentials_against_the_elements_eV": {"Si": -0.36, "C": -0.36, "Ni": -0.42, "As": -0.21}, "cells": [{"contact_face": "(010)", "contact_strains_percent": [3.9, -6.7], "area_angstrom2": 65.5, "formula": "C72As35Ni21Si80", "electron_barrier_eV": 1.39, "hole_barrier_eV": 1.75, "interface_energy_J_per_m2": 1.76, "rough_electron_barrier_at_the_opposite_face_eV": 1.63, "k_mesh": [4, 4, 1], "largest_force_eV_per_angstrom": 0.099, "relaxation_settled": true, "thickest_mixed_layer_angstrom": 0.0, "contact_atoms": 56, "contact_atoms_over_3.6_angstrom_from_the_semiconductors": 38, "structure_from_the_learned_potential": {"lattice_angstrom": [[-3.076, 5.327, 0.0], [-7.689, -7.991, 0.0], [2.465, 2.004, 38.509]], "species": ["As", "As", "As", "As", "As", "As", "As", "Ni", "Ni", "Ni", "Ni", "As", "As", "As", "As", "Si", "Si", "Si", "Si", "Si", "Si", "Si", "Si", "C", "C", "C", "C", "C", "C", "C", "C", "Si", "Si", "Si", "Si", "Si", "Si", "Si", "Si", "C", "C", "C", "C", "C", "C", "C", "C", "Si", "Si", "Si", "Si", "Si", "Si", "Si", "Si", "C", "C", "C", "C", "C", "C", "C", "C", "Si", "Si", "Si", "Si", "Si", "Si", "Si", "Si", "C", "C", "C", "C", "C", "C", "C", "C", "Si", "Si", "Si", "Si", "Si", "Si", "Si", "Si", "C", "C", "C", "C", "C", "C", "C", "C", "Si", "Si", "Si", "Si", "Si", "Si", "Si", "Si", "C", "C", "C", "C", "C", "C", "C", "C", "Si", "Si", "Si", "Si", "Si", "Si", "Si", "Si", "C", "C", "C", "C", "C", "C", "C", "C", "Si", "Si", "Si", "Si", "Si", "Si", "Si", "Si", "C", "C", "C", "C", "C", "C", "C", "C", "Si", "Si", "Si", "Si", "Si", "Si", "Si", "Si", "C", "C", "C", "C", "C", "C", "C", "C", "Si", "Si", "Si", "Si", "Si", "Si", "Si", "Si", "Ni", "Ni", "Ni", "Ni", "Ni", "As", "As", "As", "As", "As", "As", "As", "As", "Ni", "Ni", "Ni", "Ni", "As", "As", "As", "As", "As", "As", "As", "As", "Ni", "Ni", "Ni", "Ni", "As", "As", "As", "As", "As", "As", "As", "As", "Ni", "Ni", "Ni", "Ni"], "cartesian_positions_angstrom": [[-1.969, -0.263, -15.212], [-8.636, -4.958, -15.182], [-6.438, 1.897, -15.182], [-7.752, -1.342, -15.134], [-3.46, 2.285, -13.836], [-4.757, -0.748, -13.714], [-6.167, -3.895, -13.652], [-4.164, -2.914, -12.96], [-2.681, 0.206, -12.954], [-8.738, -0.788, -12.92], [-9.189, -5.161, -12.808], [-7.838, -7.022, -12.562], [-8.195, -3.057, -12.535], [-6.648, 0.181, -12.528], [-2.072, -2.026, -12.496], [-4.586, -2.678, -10.534], [-3.061, 0.054, -10.509], [-9.2, -5.33, -10.499], [-6.104, -5.421, -10.472], [-7.694, -7.915, -10.33], [-4.637, 2.742, -10.305], [-7.683, -2.738, -10.292], [-6.162, 0.006, -10.293], [-3.056, 3.589, -9.807], [-6.132, -1.801, -9.81], [-4.609, 0.928, -9.809], [-4.632, -4.433, -9.764], [-7.642, -4.521, -9.766], [-3.122, -1.719, -9.758], [-1.564, 0.915, -9.739], [-9.195, -1.809, -9.696], [-3.064, 3.564, -7.882], [-6.143, -1.784, -7.88], [-3.096, -1.75, -7.881], [-4.613, 0.907, -7.881], [-4.626, -4.432, -7.878], [-7.673, -4.476, -7.874], [-1.548, 0.896, -7.867], [-9.216, -1.784, -7.83], [-6.159, 1.791, -7.27], [-1.54, -0.883, -7.262], [-3.082, 1.79, -7.255], [-4.626, -0.869, -7.256], [-7.677, -0.884, -7.251], [-9.21, -3.57, -7.249], [-6.155, -3.552, -7.247], [-7.687, -6.232, -7.23], [-7.689, -6.22, -5.343], [-6.152, -3.551, -5.35], [-4.617, -0.88, -5.354], [-9.222, -3.559, -5.35], [-7.683, -0.885, -5.351], [-6.152, 1.782, -5.362], [-1.537, -0.886, -5.36], [-3.078, 1.783, -5.354], [-9.222, -1.779, -4.724], [-4.611, -4.437, -4.726], [-3.077, -1.772, -4.729], [-7.686, -4.443, -4.718], [-6.149, -1.775, -4.722], [-4.616, 0.894, -4.726], [-3.077, 3.555, -4.722], [-1.542, 0.888, -4.723], [-9.227, -1.776, -2.832], [-4.614, -4.44, -2.832], [-3.076, -1.776, -2.832], [-7.69, -4.44, -2.832], [-6.152, -1.776, -2.832], [-4.614, 0.888, -2.832], [-3.076, 3.552, -2.832], [-1.538, 0.888, -2.832], [-7.69, -2.664, -2.209], [-6.152, 0.0, -2.209], [-4.614, 2.664, -2.209], [-6.152, -5.327, -2.209], [-4.614, -2.664, -2.209], [-3.076, 0.0, -2.209], [-1.538, 2.664, -2.209], [0.0, 0.0, -2.209], [-7.69, -2.664, -0.315], [-6.152, 0.0, -0.315], [-4.614, 2.664, -0.315], [-6.152, -5.327, -0.315], [-4.614, -2.664, -0.315], [-3.076, 0.0, -0.315], [-1.538, 2.664, -0.315], [0.0, 0.0, -0.315], [-9.227, -1.776, 0.315], [-4.614, -4.44, 0.315], [-3.076, -1.776, 0.315], [-7.69, -4.44, 0.315], [-6.152, -1.776, 0.315], [-4.614, 0.888, 0.315], [-3.076, 3.552, 0.315], [-1.538, 0.888, 0.315], [-9.227, -1.776, 2.203], [-4.614, -4.44, 2.203], [-3.076, -1.776, 2.203], [-7.69, -4.44, 2.203], [-6.152, -1.776, 2.203], [-4.614, 0.888, 2.203], [-3.076, 3.552, 2.203], [-1.538, 0.888, 2.203], [-7.69, -6.215, 2.826], [-6.152, -3.552, 2.826], [-4.614, -0.888, 2.826], [-9.227, -3.552, 2.826], [-7.69, -0.888, 2.826], [-6.152, 1.776, 2.826], [-1.538, -0.888, 2.826], [-3.076, 1.776, 2.826], [-7.69, -6.214, 4.724], [-6.15, -3.555, 4.72], [-4.616, -0.89, 4.716], [-9.228, -3.549, 4.72], [-7.69, -0.89, 4.722], [-6.15, 1.772, 4.718], [-1.537, -0.885, 4.719], [-3.075, 1.778, 4.725], [-9.229, -1.777, 5.36], [-4.611, -4.443, 5.354], [-3.077, -1.777, 5.339], [-7.692, -4.436, 5.355], [-6.153, -1.782, 5.354], [-4.613, 0.882, 5.354], [-3.074, 3.558, 5.358], [-1.536, 0.888, 5.361], [-3.075, -1.781, 7.217], [-6.153, -1.788, 7.239], [-4.61, -4.448, 7.239], [-7.698, -4.435, 7.241], [-4.611, 0.872, 7.24], [-9.236, -1.775, 7.249], [-3.074, 3.565, 7.247], [-1.535, 0.886, 7.25], [-4.615, 2.662, 7.829], [-6.161, -5.325, 7.854], [-4.605, -2.666, 7.859], [-6.151, -0.025, 7.867], [-9.23, -5.329, 7.872], [-3.067, -0.019, 7.868], [-7.698, -2.66, 7.89], [-7.692, -7.976, 7.913], [-4.613, 2.67, 9.701], [-6.154, -5.316, 9.732], [-4.585, -2.684, 9.751], [-1.55, 2.669, 9.763], [-3.068, -0.034, 9.764], [-6.151, -0.042, 9.765], [-7.707, -2.653, 9.795], [-7.7, -7.952, 9.841], [-4.617, 0.875, 10.278], [-4.595, -4.459, 10.326], [-3.08, 3.574, 10.346], [-7.702, -4.436, 10.397], [-3.056, -1.813, 10.43], [-6.131, -1.82, 10.433], [-1.587, 0.905, 10.444], [-9.228, -1.731, 10.462], [-4.494, 1.206, 12.079], [-3.221, 3.245, 12.192], [-4.773, -4.439, 12.208], [-5.999, -2.375, 12.256], [-7.512, -4.447, 12.282], [-9.054, -1.27, 12.337], [-1.905, 1.104, 12.344], [-2.856, -1.989, 12.376], [-3.595, -0.107, 13.565], [-6.099, 1.21, 13.595], [-7.871, -6.23, 13.634], [-1.26, -0.806, 13.66], [-7.761, -2.607, 13.667], [-5.724, -1.044, 14.261], [-9.979, -2.838, 14.472], [-4.242, 2.225, 14.701], [-6.759, -4.517, 14.835], [-2.542, -0.428, 15.782], [-8.87, -5.37, 15.847], [-3.746, -3.654, 15.802], [-7.9, -1.752, 15.961], [-4.448, -1.534, 16.587], [-3.237, 1.742, 16.734], [-5.535, -4.971, 16.732], [-9.658, -3.164, 16.79], [-3.963, 3.916, 17.448], [-7.314, -6.333, 17.503], [-5.17, 0.635, 17.381], [-6.202, -2.782, 17.47], [-8.845, -3.621, 18.91], [-7.734, -0.145, 18.838], [-2.416, 1.214, 18.862], [-3.617, -2.029, 18.804], [-8.158, -5.809, 19.649], [-7.048, -2.33, 19.628], [-1.707, -0.963, 19.623], [-5.941, 1.124, 19.585], [-10.499, -2.664, 20.432], [-6.348, -4.516, 20.315], [-4.056, 2.181, 20.411], [-5.255, -1.062, 20.389], [-8.958, -5.358, 21.82], [-7.827, -1.866, 21.848], [-2.546, -0.477, 21.8], [-6.818, 1.63, 21.752], [-9.65, -3.167, 22.569], [-5.507, -4.999, 22.391], [-3.253, 1.684, 22.603], [-4.451, -1.524, 22.585]]}, "structure_relaxed_in_r2scan": {"lattice_angstrom": [[-3.076, 5.327, 0.0], [-7.689, -7.991, 0.0], [2.441, 1.994, 38.529]], "species": ["As", "As", "As", "As", "As", "As", "As", "Ni", "Ni", "Ni", "Ni", "As", "As", "As", "As", "Si", "Si", "Si", "Si", "Si", "Si", "Si", "Si", "C", "C", "C", "C", "C", "C", "C", "C", "Si", "Si", "Si", "Si", "Si", "Si", "Si", "Si", "C", "C", "C", "C", "C", "C", "C", "C", "Si", "Si", "Si", "Si", "Si", "Si", "Si", "Si", "C", "C", "C", "C", "C", "C", "C", "C", "Si", "Si", "Si", "Si", "Si", "Si", "Si", "Si", "C", "C", "C", "C", "C", "C", "C", "C", "Si", "Si", "Si", "Si", "Si", "Si", "Si", "Si", "C", "C", "C", "C", "C", "C", "C", "C", "Si", "Si", "Si", "Si", "Si", "Si", "Si", "Si", "C", "C", "C", "C", "C", "C", "C", "C", "Si", "Si", "Si", "Si", "Si", "Si", "Si", "Si", "C", "C", "C", "C", "C", "C", "C", "C", "Si", "Si", "Si", "Si", "Si", "Si", "Si", "Si", "C", "C", "C", "C", "C", "C", "C", "C", "Si", "Si", "Si", "Si", "Si", "Si", "Si", "Si", "C", "C", "C", "C", "C", "C", "C", "C", "Si", "Si", "Si", "Si", "Si", "Si", "Si", "Si", "Ni", "Ni", "Ni", "Ni", "Ni", "As", "As", "As", "As", "As", "As", "As", "As", "Ni", "Ni", "Ni", "Ni", "As", "As", "As", "As", "As", "As", "As", "As", "Ni", "Ni", "Ni", "Ni", "As", "As", "As", "As", "As", "As", "As", "As", "Ni", "Ni", "Ni", "Ni"], "cartesian_positions_angstrom": [[-1.903, -0.305, -15.154], [-8.585, -4.981, -15.165], [-6.429, 1.888, -15.19], [-7.799, -1.34, -15.158], [-3.45, 2.288, -13.789], [-4.798, -0.72, -13.713], [-6.2, -3.862, -13.637], [-4.172, -2.913, -12.966], [-2.716, 0.167, -12.945], [-8.742, -0.765, -12.932], [-9.148, -5.186, -12.803], [-7.81, -7.065, -12.628], [-8.219, -3.043, -12.542], [-6.666, 0.182, -12.537], [-2.093, -2.044, -12.495], [-4.574, -2.682, -10.51], [-3.053, 0.043, -10.5], [-9.207, -5.324, -10.492], [-6.1, -5.415, -10.465], [-7.697, -7.925, -10.362], [-4.64, 2.736, -10.304], [-7.69, -2.729, -10.306], [-6.164, 0.01, -10.304], [-3.06, 3.585, -9.8], [-6.132, -1.801, -9.813], [-4.608, 0.92, -9.806], [-4.629, -4.436, -9.755], [-7.647, -4.51, -9.767], [-3.116, -1.726, -9.743], [-1.557, 0.915, -9.746], [-9.203, -1.808, -9.703], [-3.067, 3.567, -7.888], [-6.144, -1.788, -7.887], [-3.097, -1.752, -7.877], [-4.612, 0.903, -7.887], [-4.628, -4.433, -7.877], [-7.674, -4.476, -7.878], [-1.549, 0.895, -7.876], [-9.221, -1.784, -7.843], [-6.16, 1.787, -7.262], [-1.542, -0.884, -7.253], [-3.083, 1.789, -7.251], [-4.629, -0.873, -7.25], [-7.68, -0.888, -7.25], [-9.213, -3.569, -7.246], [-6.157, -3.555, -7.241], [-7.69, -6.234, -7.228], [-7.69, -6.22, -5.347], [-6.153, -3.552, -5.351], [-4.62, -0.881, -5.355], [-9.224, -3.559, -5.353], [-7.684, -0.887, -5.355], [-6.154, 1.781, -5.362], [-1.539, -0.885, -5.359], [-3.08, 1.781, -5.356], [-9.223, -1.778, -4.72], [-4.612, -4.438, -4.721], [-3.078, -1.771, -4.724], [-7.687, -4.442, -4.715], [-6.15, -1.775, -4.717], [-4.617, 0.893, -4.721], [-3.078, 3.554, -4.719], [-1.542, 0.89, -4.718], [-9.227, -1.776, -2.832], [-4.614, -4.44, -2.832], [-3.076, -1.776, -2.832], [-7.69, -4.44, -2.832], [-6.152, -1.776, -2.832], [-4.614, 0.888, -2.832], [-3.076, 3.552, -2.832], [-1.538, 0.888, -2.832], [-7.69, -2.664, -2.209], [-6.152, 0.0, -2.209], [-4.614, 2.664, -2.209], [-6.152, -5.327, -2.209], [-4.614, -2.664, -2.209], [-3.076, 0.0, -2.209], [-1.538, 2.664, -2.209], [0.0, 0.0, -2.209], [-7.69, -2.664, -0.315], [-6.152, 0.0, -0.315], [-4.614, 2.664, -0.315], [-6.152, -5.327, -0.315], [-4.614, -2.664, -0.315], [-3.076, 0.0, -0.315], [-1.538, 2.664, -0.315], [0.0, 0.0, -0.315], [-9.227, -1.776, 0.315], [-4.614, -4.44, 0.315], [-3.076, -1.776, 0.315], [-7.69, -4.44, 0.315], [-6.152, -1.776, 0.315], [-4.614, 0.888, 0.315], [-3.076, 3.552, 0.315], [-1.538, 0.888, 0.315], [-9.227, -1.776, 2.203], [-4.614, -4.44, 2.203], [-3.076, -1.776, 2.203], [-7.69, -4.44, 2.203], [-6.152, -1.776, 2.203], [-4.614, 0.888, 2.203], [-3.076, 3.552, 2.203], [-1.538, 0.888, 2.203], [-7.69, -6.215, 2.826], [-6.152, -3.552, 2.826], [-4.614, -0.888, 2.826], [-9.227, -3.552, 2.826], [-7.69, -0.888, 2.826], [-6.152, 1.776, 2.826], [-1.538, -0.888, 2.826], [-3.076, 1.776, 2.826], [-7.689, -6.212, 4.723], [-6.15, -3.552, 4.72], [-4.616, -0.888, 4.716], [-9.228, -3.547, 4.719], [-7.69, -0.888, 4.722], [-6.151, 1.775, 4.718], [-1.538, -0.884, 4.718], [-3.076, 1.78, 4.724], [-9.227, -1.774, 5.36], [-4.61, -4.439, 5.355], [-3.078, -1.773, 5.338], [-7.69, -4.432, 5.353], [-6.152, -1.779, 5.352], [-4.613, 0.885, 5.352], [-3.073, 3.562, 5.355], [-1.536, 0.891, 5.355], [-3.076, -1.771, 7.216], [-6.152, -1.781, 7.24], [-4.607, -4.44, 7.243], [-7.695, -4.428, 7.241], [-4.612, 0.877, 7.24], [-9.233, -1.767, 7.251], [-3.074, 3.573, 7.245], [-1.533, 0.893, 7.245], [-4.617, 2.67, 7.818], [-6.157, -5.314, 7.854], [-4.603, -2.656, 7.861], [-6.15, -0.019, 7.868], [-9.227, -5.321, 7.861], [-3.063, -0.008, 7.866], [-7.694, -2.653, 7.892], [-7.689, -7.966, 7.904], [-4.619, 2.681, 9.685], [-6.153, -5.308, 9.735], [-4.584, -2.674, 9.756], [-1.552, 2.678, 9.75], [-3.066, -0.021, 9.766], [-6.156, -0.037, 9.77], [-7.708, -2.646, 9.801], [-7.703, -7.942, 9.833], [-4.624, 0.884, 10.267], [-4.598, -4.449, 10.33], [-3.088, 3.581, 10.317], [-7.709, -4.432, 10.397], [-3.056, -1.798, 10.436], [-6.13, -1.815, 10.447], [-1.585, 0.92, 10.445], [-9.232, -1.723, 10.455], [-4.507, 1.2, 12.06], [-3.236, 3.244, 12.153], [-4.751, -4.436, 12.222], [-6.016, -2.384, 12.277], [-7.573, -4.481, 12.285], [-9.059, -1.262, 12.329], [-1.868, 1.141, 12.343], [-2.804, -1.979, 12.372], [-3.515, -0.034, 13.541], [-6.073, 1.244, 13.602], [-7.841, -6.266, 13.654], [-1.224, -0.833, 13.685], [-7.786, -2.645, 13.625], [-5.587, -1.022, 14.232], [-9.94, -2.912, 14.493], [-4.186, 2.188, 14.706], [-6.782, -4.484, 14.864], [-2.558, -0.437, 15.8], [-8.841, -5.372, 15.842], [-3.784, -3.678, 15.782], [-7.932, -1.781, 15.961], [-4.47, -1.545, 16.582], [-3.256, 1.746, 16.772], [-5.539, -5.002, 16.753], [-9.655, -3.208, 16.834], [-3.988, 3.937, 17.472], [-7.3, -6.381, 17.525], [-5.222, 0.636, 17.353], [-6.226, -2.822, 17.455], [-8.828, -3.679, 18.943], [-7.746, -0.194, 18.853], [-2.444, 1.228, 18.891], [-3.658, -2.017, 18.81], [-8.151, -5.86, 19.686], [-7.043, -2.358, 19.638], [-1.729, -0.935, 19.643], [-5.967, 1.152, 19.58], [-10.472, -2.699, 20.467], [-6.337, -4.526, 20.344], [-4.072, 2.211, 20.422], [-5.279, -1.033, 20.383], [-8.902, -5.393, 21.881], [-7.792, -1.889, 21.886], [-2.538, -0.451, 21.836], [-6.844, 1.68, 21.741], [-9.633, -3.211, 22.601], [-5.486, -5.026, 22.408], [-3.277, 1.696, 22.607], [-4.474, -1.498, 22.568]]}}, {"contact_face": "(100)", "contact_strains_percent": [6.6, -0.2], "area_angstrom2": 65.5, "formula": "C64As38Ni19Si72", "electron_barrier_eV": 1.26, "hole_barrier_eV": 1.87, "interface_energy_J_per_m2": 1.91, "rough_electron_barrier_at_the_opposite_face_eV": 0.79, "k_mesh": [4, 4, 1], "largest_force_eV_per_angstrom": 0.071, "relaxation_settled": true, "thickest_mixed_layer_angstrom": 0.0, "contact_atoms": 57, "contact_atoms_over_3.6_angstrom_from_the_semiconductors": 39, "structure_from_the_learned_potential": {"lattice_angstrom": [[6.152, 0.0, 0.0], [0.0, 10.655, 0.0], [-2.651, 2.763, 36.993]], "species": ["As", "As", "As", "As", "As", "As", "Ni", "Ni", "Ni", "As", "As", "As", "As", "As", "As", "As", "As", "Si", "Si", "Si", "Si", "Si", "Si", "Si", "Si", "C", "C", "C", "C", "C", "C", "C", "C", "Si", "Si", "Si", "Si", "Si", "Si", "Si", "Si", "C", "C", "C", "C", "C", "C", "C", "C", "Si", "Si", "Si", "Si", "Si", "Si", "Si", "Si", "C", "C", "C", "C", "C", "C", "C", "C", "Si", "Si", "Si", "Si", "Si", "Si", "Si", "Si", "C", "C", "C", "C", "C", "C", "C", "C", "Si", "Si", "Si", "Si", "Si", "Si", "Si", "Si", "C", "C", "C", "C", "C", "C", "C", "C", "Si", "Si", "Si", "Si", "Si", "Si", "Si", "Si", "C", "C", "C", "C", "C", "C", "C", "C", "Si", "Si", "Si", "Si", "Si", "Si", "Si", "Si", "C", "C", "C", "C", "C", "C", "C", "C", "Si", "Si", "Si", "Si", "Si", "Si", "Si", "Si", "C", "C", "C", "C", "C", "C", "C", "C", "Si", "Si", "Si", "Si", "Si", "Si", "Si", "Si", "Ni", "Ni", "As", "Ni", "Ni", "As", "As", "As", "As", "As", "Ni", "Ni", "Ni", "As", "As", "As", "As", "As", "As", "Ni", "Ni", "Ni", "As", "As", "As", "As", "As", "As", "Ni", "Ni", "Ni", "As", "As", "As", "As", "As", "As", "Ni", "Ni", "Ni"], "cartesian_positions_angstrom": [[2.462, 9.694, -15.498], [2.419, 6.314, -15.654], [5.62, 4.491, -15.495], [5.637, 8.061, -15.604], [5.595, 0.809, -15.394], [2.431, 2.706, -15.507], [1.539, 0.866, -14.172], [1.51, 4.619, -14.185], [4.622, 9.564, -14.099], [3.391, 0.408, -12.811], [3.47, 5.103, -12.847], [0.925, 2.72, -12.841], [4.168, 7.638, -12.798], [0.152, 6.048, -12.79], [0.304, 10.097, -12.782], [4.554, 2.626, -12.683], [1.617, 8.038, -12.59], [3.105, 0.027, -10.406], [3.092, 5.302, -10.423], [1.487, 2.676, -10.434], [0.027, 5.393, -10.407], [0.017, 10.613, -10.402], [4.576, 7.973, -10.386], [4.606, 2.666, -10.354], [1.55, 7.996, -10.295], [1.538, 0.891, -9.823], [6.139, 3.594, -9.795], [4.646, 0.878, -9.773], [3.041, 3.533, -9.792], [3.085, 8.916, -9.753], [6.126, 8.857, -9.755], [4.612, 6.208, -9.771], [1.575, 6.209, -9.748], [1.539, 0.893, -7.886], [3.061, 3.549, -7.876], [4.626, 0.885, -7.864], [6.149, 3.57, -7.876], [3.083, 8.895, -7.85], [4.613, 6.214, -7.865], [6.14, 8.874, -7.85], [1.551, 6.212, -7.852], [0.007, 1.788, -7.273], [1.532, 9.774, -7.265], [3.078, 1.772, -7.273], [4.602, 4.437, -7.264], [0.003, 7.097, -7.253], [3.082, 7.113, -7.252], [1.536, 4.439, -7.25], [4.617, 9.774, -7.24], [3.078, 7.107, -5.346], [4.615, 9.771, -5.341], [3.076, 1.776, -5.356], [4.61, 4.439, -5.352], [0.001, 7.102, -5.346], [1.536, 9.771, -5.351], [0.003, 1.781, -5.356], [1.537, 4.439, -5.346], [4.614, 6.215, -4.726], [0.001, 8.88, -4.726], [4.616, 0.893, -4.729], [-0.002, 3.553, -4.728], [1.54, 6.216, -4.726], [3.075, 8.883, -4.726], [1.538, 0.891, -4.73], [3.075, 3.55, -4.728], [4.614, 6.215, -2.832], [0.0, 8.879, -2.832], [4.614, 0.888, -2.832], [0.0, 3.552, -2.832], [1.538, 6.215, -2.832], [3.076, 8.879, -2.832], [1.538, 0.888, -2.832], [3.076, 3.552, -2.832], [6.152, 5.327, -2.209], [1.538, 7.991, -2.209], [0.0, 0.0, -2.209], [1.538, 2.664, -2.209], [3.076, 5.327, -2.209], [4.614, 7.991, -2.209], [3.076, 10.655, -2.209], [4.614, 2.664, -2.209], [6.152, 5.327, -0.315], [1.538, 7.991, -0.315], [0.0, 0.0, -0.315], [1.538, 2.664, -0.315], [3.076, 5.327, -0.315], [4.614, 7.991, -0.315], [3.076, 10.655, -0.315], [4.614, 2.664, -0.315], [4.614, 6.215, 0.315], [0.0, 8.879, 0.315], [4.614, 0.888, 0.315], [0.0, 3.552, 0.315], [1.538, 6.215, 0.315], [3.076, 8.879, 0.315], [1.538, 0.888, 0.315], [3.076, 3.552, 0.315], [4.614, 6.215, 2.203], [0.0, 8.879, 2.203], [4.614, 0.888, 2.203], [0.0, 3.552, 2.203], [1.538, 6.215, 2.203], [3.076, 8.879, 2.203], [1.538, 0.888, 2.203], [3.076, 3.552, 2.203], [3.076, 7.103, 2.826], [4.614, 9.767, 2.826], [3.076, 1.776, 2.826], [4.614, 4.44, 2.826], [0.0, 7.103, 2.826], [1.538, 9.767, 2.826], [0.0, 1.776, 2.826], [1.538, 4.44, 2.826], [3.075, 7.107, 4.709], [4.61, 9.761, 4.73], [3.074, 1.764, 4.727], [4.616, 4.439, 4.704], [0.013, 7.109, 4.708], [1.535, 9.774, 4.735], [-0.005, 1.774, 4.729], [1.534, 4.435, 4.706], [4.625, 6.224, 5.307], [0.002, 8.882, 5.369], [4.616, 0.874, 5.38], [-0.004, 3.553, 5.356], [1.546, 6.207, 5.341], [3.066, 8.876, 5.378], [1.527, 0.898, 5.395], [3.074, 3.546, 5.32], [4.635, 6.23, 7.163], [3.078, 3.554, 7.183], [1.561, 6.186, 7.222], [6.142, 3.563, 7.245], [6.151, 8.871, 7.26], [3.05, 8.862, 7.277], [4.617, 0.865, 7.281], [1.512, 0.919, 7.308], [3.139, 5.326, 7.784], [4.6, 2.651, 7.832], [3.05, -0.002, 7.877], [-0.003, 5.341, 7.836], [4.595, 7.981, 7.855], [1.525, 7.93, 7.882], [1.538, 2.733, 7.912], [0.0, 10.636, 7.966], [3.527, 5.163, 9.617], [4.367, 2.891, 9.669], [2.965, 0.051, 9.737], [4.85, 7.847, 9.719], [1.206, 7.677, 9.739], [5.977, 5.58, 9.727], [1.671, 3.123, 9.807], [0.066, 10.459, 9.913], [1.8, 5.375, 10.913], [4.374, 9.591, 11.051], [6.078, 1.994, 11.038], [3.0, 1.848, 11.059], [1.835, 9.304, 11.077], [3.229, 7.354, 11.616], [5.993, 5.429, 12.26], [6.139, 9.024, 12.459], [2.834, 3.735, 12.465], [2.865, 0.159, 12.636], [5.007, 3.683, 13.439], [5.067, 7.194, 13.485], [5.003, 0.062, 13.591], [1.159, 3.619, 14.302], [1.129, 0.138, 14.456], [4.16, 5.453, 14.792], [4.166, 8.888, 14.867], [4.243, 1.925, 14.822], [1.098, 7.18, 14.495], [1.947, 5.361, 15.752], [1.94, 8.986, 15.802], [1.97, 1.926, 15.794], [5.827, 5.421, 16.635], [5.828, 8.949, 16.694], [5.836, 1.915, 16.709], [2.772, 3.652, 17.213], [2.758, 7.158, 17.136], [2.778, 0.141, 17.164], [5.023, 3.679, 18.103], [5.047, 7.151, 18.058], [5.027, 0.119, 18.063], [1.094, 3.7, 19.027], [1.13, 7.164, 19.017], [1.122, 0.121, 18.994], [4.285, 5.478, 19.594], [4.297, 8.919, 19.477], [4.245, 1.836, 19.581], [1.96, 5.416, 20.447], [1.93, 8.978, 20.338], [1.859, 1.925, 20.335]]}, "structure_relaxed_in_r2scan": {"lattice_angstrom": [[6.152, 0.0, 0.0], [0.0, 10.655, 0.0], [-2.688, 2.809, 37.052]], "species": ["As", "As", "As", "As", "As", "As", "Ni", "Ni", "Ni", "As", "As", "As", "As", "As", "As", "As", "As", "Si", "Si", "Si", "Si", "Si", "Si", "Si", "Si", "C", "C", "C", "C", "C", "C", "C", "C", "Si", "Si", "Si", "Si", "Si", "Si", "Si", "Si", "C", "C", "C", "C", "C", "C", "C", "C", "Si", "Si", "Si", "Si", "Si", "Si", "Si", "Si", "C", "C", "C", "C", "C", "C", "C", "C", "Si", "Si", "Si", "Si", "Si", "Si", "Si", "Si", "C", "C", "C", "C", "C", "C", "C", "C", "Si", "Si", "Si", "Si", "Si", "Si", "Si", "Si", "C", "C", "C", "C", "C", "C", "C", "C", "Si", "Si", "Si", "Si", "Si", "Si", "Si", "Si", "C", "C", "C", "C", "C", "C", "C", "C", "Si", "Si", "Si", "Si", "Si", "Si", "Si", "Si", "C", "C", "C", "C", "C", "C", "C", "C", "Si", "Si", "Si", "Si", "Si", "Si", "Si", "Si", "C", "C", "C", "C", "C", "C", "C", "C", "Si", "Si", "Si", "Si", "Si", "Si", "Si", "Si", "Ni", "Ni", "As", "Ni", "Ni", "As", "As", "As", "As", "As", "Ni", "Ni", "Ni", "As", "As", "As", "As", "As", "As", "Ni", "Ni", "Ni", "As", "As", "As", "As", "As", "As", "Ni", "Ni", "Ni", "As", "As", "As", "As", "As", "As", "Ni", "Ni", "Ni"], "cartesian_positions_angstrom": [[2.437, 9.64, -15.53], [2.412, 6.311, -15.68], [5.608, 4.469, -15.48], [5.676, 7.998, -15.536], [5.566, 0.809, -15.386], [2.415, 2.691, -15.537], [1.536, 0.85, -14.207], [1.52, 4.602, -14.248], [4.591, 9.581, -14.106], [3.366, 0.42, -12.828], [3.409, 5.131, -12.82], [0.955, 2.714, -12.854], [4.238, 7.628, -12.779], [0.15, 6.034, -12.779], [0.316, 10.074, -12.789], [4.582, 2.669, -12.704], [1.634, 8.007, -12.641], [3.093, 0.026, -10.42], [3.083, 5.304, -10.41], [1.492, 2.671, -10.432], [0.019, 5.391, -10.401], [0.023, 10.613, -10.415], [4.577, 7.976, -10.39], [4.609, 2.671, -10.363], [1.547, 7.99, -10.324], [1.538, 0.892, -9.803], [6.14, 3.593, -9.783], [4.643, 0.881, -9.783], [3.048, 3.534, -9.778], [3.077, 8.912, -9.755], [6.131, 8.855, -9.757], [4.606, 6.212, -9.757], [1.569, 6.214, -9.735], [1.538, 0.892, -7.893], [3.061, 3.547, -7.879], [4.626, 0.884, -7.88], [6.149, 3.572, -7.88], [3.08, 8.897, -7.862], [4.611, 6.217, -7.868], [6.141, 8.873, -7.864], [1.551, 6.215, -7.855], [0.005, 1.789, -7.267], [1.531, 9.774, -7.257], [3.08, 1.771, -7.264], [4.602, 4.44, -7.256], [0.002, 7.1, -7.245], [3.081, 7.118, -7.243], [1.536, 4.442, -7.242], [4.616, 9.774, -7.239], [3.078, 7.109, -5.349], [4.614, 9.771, -5.348], [3.077, 1.775, -5.359], [4.609, 4.44, -5.356], [0.0, 7.103, -5.35], [1.535, 9.772, -5.355], [0.002, 1.782, -5.36], [1.537, 4.44, -5.349], [4.614, 6.214, -4.722], [0.0, 8.879, -4.723], [4.616, 0.891, -4.726], [-0.002, 3.554, -4.725], [1.54, 6.216, -4.722], [3.074, 8.883, -4.722], [1.538, 0.891, -4.728], [3.074, 3.55, -4.724], [4.614, 6.215, -2.832], [0.0, 8.879, -2.832], [4.614, 0.888, -2.832], [0.0, 3.552, -2.832], [1.538, 6.215, -2.832], [3.076, 8.879, -2.832], [1.538, 0.888, -2.832], [3.076, 3.552, -2.832], [6.152, 5.327, -2.209], [1.538, 7.991, -2.209], [0.0, 0.0, -2.209], [1.538, 2.664, -2.209], [3.076, 5.327, -2.209], [4.614, 7.991, -2.209], [3.076, 10.655, -2.209], [4.614, 2.664, -2.209], [6.152, 5.327, -0.315], [1.538, 7.991, -0.315], [0.0, 0.0, -0.315], [1.538, 2.664, -0.315], [3.076, 5.327, -0.315], [4.614, 7.991, -0.315], [3.076, 10.655, -0.315], [4.614, 2.664, -0.315], [4.614, 6.215, 0.315], [0.0, 8.879, 0.315], [4.614, 0.888, 0.315], [0.0, 3.552, 0.315], [1.538, 6.215, 0.315], [3.076, 8.879, 0.315], [1.538, 0.888, 0.315], [3.076, 3.552, 0.315], [4.614, 6.215, 2.203], [0.0, 8.879, 2.203], [4.614, 0.888, 2.203], [0.0, 3.552, 2.203], [1.538, 6.215, 2.203], [3.076, 8.879, 2.203], [1.538, 0.888, 2.203], [3.076, 3.552, 2.203], [3.076, 7.103, 2.826], [4.614, 9.767, 2.826], [3.076, 1.776, 2.826], [4.614, 4.44, 2.826], [0.0, 7.103, 2.826], [1.538, 9.767, 2.826], [0.0, 1.776, 2.826], [1.538, 4.44, 2.826], [3.077, 7.104, 4.715], [4.61, 9.755, 4.734], [3.075, 1.758, 4.729], [4.615, 4.435, 4.706], [0.014, 7.103, 4.712], [1.537, 9.77, 4.739], [-0.005, 1.768, 4.733], [1.534, 4.43, 4.708], [4.627, 6.219, 5.306], [0.003, 8.873, 5.366], [4.616, 0.865, 5.377], [-0.007, 3.548, 5.351], [1.548, 6.2, 5.336], [3.067, 8.87, 5.38], [1.529, 0.892, 5.392], [3.074, 3.539, 5.312], [4.636, 6.222, 7.166], [3.08, 3.543, 7.175], [1.568, 6.177, 7.222], [6.139, 3.554, 7.243], [6.158, 8.863, 7.261], [3.053, 8.857, 7.291], [4.62, 0.85, 7.285], [1.52, 0.91, 7.314], [3.143, 5.311, 7.775], [4.597, 2.635, 7.827], [3.054, -0.01, 7.892], [0.001, 5.334, 7.83], [4.6, 7.971, 7.853], [1.527, 7.918, 7.879], [1.537, 2.728, 7.894], [0.009, 10.622, 7.962], [3.54, 5.098, 9.609], [4.33, 2.822, 9.674], [2.982, 0.059, 9.762], [4.851, 7.851, 9.722], [1.222, 7.646, 9.745], [5.999, 5.594, 9.728], [1.65, 3.168, 9.779], [0.062, 10.445, 9.916], [1.814, 5.429, 10.893], [4.384, 9.581, 11.045], [6.1, 1.978, 11.026], [2.907, 1.879, 11.052], [1.833, 9.294, 11.091], [3.244, 7.392, 11.617], [5.99, 5.476, 12.246], [6.118, 9.046, 12.468], [2.831, 3.805, 12.434], [2.852, 0.164, 12.624], [5.007, 3.746, 13.462], [5.045, 7.23, 13.526], [5.001, 0.093, 13.619], [1.178, 3.648, 14.285], [1.14, 0.158, 14.485], [4.144, 5.478, 14.814], [4.16, 8.924, 14.885], [4.256, 1.978, 14.828], [1.166, 7.211, 14.399], [1.929, 5.388, 15.783], [1.945, 8.998, 15.85], [1.998, 1.975, 15.813], [5.808, 5.431, 16.657], [5.82, 8.983, 16.721], [5.855, 1.95, 16.716], [2.765, 3.678, 17.26], [2.717, 7.18, 17.184], [2.797, 0.185, 17.187], [5.02, 3.7, 18.141], [5.021, 7.165, 18.088], [5.038, 0.166, 18.087], [1.083, 3.695, 19.097], [1.108, 7.194, 19.074], [1.13, 0.153, 19.021], [4.248, 5.489, 19.639], [4.296, 8.983, 19.482], [4.254, 1.88, 19.594], [1.913, 5.442, 20.477], [1.922, 9.02, 20.359], [1.9, 1.906, 20.381]]}}], "notes_on_the_results": {"notes": ["the search could add or remove atoms at the chemical potentials given, as if from a reservoir, and the interface energy includes what that gained; had the two crystals been their only source, with pure elements left over, the same cells would give 2.27 J/m², or less if those elements reacted in turn"]}, "run_times": ["structure search with the learned potential PET-MAD, 2 runs (193 to 208 atoms): 930 to 1,144 s each on 16 vCPUs (AMD EPYC).", "r²SCAN relaxation in our DFT code, 2 runs (193 to 208 atoms): 292 to 357 s each on 16 vCPUs (Intel Xeon).", "r²SCAN single point in our DFT code (208 atoms): 1,391 s on 16 vCPUs (AMD EPYC).", "r²SCAN single point in our DFT code (193 atoms): 403 s on 16 vCPUs (AMD EPYC)."]}